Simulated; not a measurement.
{"formula": "Ag6Zn2In", "space_group": "C2/c", "property": "relaxed structure and formation energy", "method": {"name": "r²SCAN", "program": "dft", "known_error": "On alloys and other crystals with few anions or none in our tests, it missed measured formation enthalpies by 0.05 eV per atom and volumes by 1.5% on average. Its competing phases and elements may have used any of our builds. Put on one zero, their energies agreed within 0.13 meV per atom in nine of ten, but about one magnetic run in fifty ended in another state."}, "notes": ["A learned potential took the relaxation's first steps, and DFT finished it. No distortion of lower symmetry was looked for, except any that an order of spins or orbitals brings, so the crystal may be unstable against one.", "The hull is built from a list of measured and predicted phases of these elements, in the same method. Most of those were relaxed by a learned potential and then loosely by DFT, which in a few left the potential's cell as it was.", "In our tests the cohesive energies of 22 transition metals missed by 0.4 eV per atom on average, and a compound carries its elements' errors in proportion.", "The states at the Fermi level are averaged over about 0.1 eV.", "A label such as Ag1 counts that element's sites, in the structure's order.", "The formation energy is relative to fcc Ag, hcp Zn and tetragonal In.", "Our list of phases has no other structure of this formula, so none was compared."], "structure": {"cell": {"a": 13.249, "b": 9.623, "c": 4.9, "beta": 97.6}, "sites": [["Ag", "8f", 0.0579, 0.118, 0.0267], ["Ag", "8f", 0.1203, 0.366, 0.3031], ["Ag", "8f", 0.2291, 0.3748, 0.8451], ["Zn", "8f", 0.165, 0.1235, 0.5914], ["In", "4e", 0, 0.6247, 0.25]], "relaxed_in": "r²SCAN", "before_relaxation": {"source": "a calculated one from the Alexandria database", "space_group": "C2/c", "cell": {"a": 13.871, "b": 9.693, "c": 4.826, "beta": 97.8}, "sites": [["Ag", "8f", 0.0617, 0.1133, 0.0338], ["Ag", "8f", 0.118, 0.37, 0.3022], ["Ag", "8f", 0.2304, 0.3781, 0.8511], ["Zn", "8f", 0.1676, 0.1275, 0.5932], ["In", "4e", 0, 0.6298, 0.25]]}}, "values": {"formation_energy_eV_per_atom": -0.001, "energy_above_hull_meV_per_atom": 47, "cohesive_energy_eV_per_atom": 2.51, "band_gap_eV": 0.0, "states_at_fermi_level_per_eV_per_atom": 0.25, "unenhanced_sommerfeld_coefficient_mJ_per_K2_per_mol_of_atoms": 0.59, "density_g_per_cm3": 9.58, "volume_Å3_per_atom": 17.2, "magnetic_order": "none", "dimensions_of_bonding": 3, "is_polar": false, "nearest_neighbours_Å": {"Ag–Zn": 2.71, "Ag–In": 2.88}, "neighbours": {"Ag1": "4 Zn at 2.71 to 2.94 Å, 5 Ag at 2.73 to 2.93 Å and 1 In at 2.88 Å", "Ag2": "2 Zn at 2.75 and 2.82 Å, 6 Ag at 2.81 to 3.20 Å and 3 In (1 at 2.88, 1 at 2.95 and 1 at 2.96 Å)", "Ag3": "4 Zn at 2.71 to 2.93 Å, 6 Ag at 2.81 to 3.20 Å and 1 In at 3.01 Å", "Zn": "10 Ag at 2.71 to 2.94 Å", "In": "10 Ag at 2.88 to 3.01 Å, 2 Zn at 3.42 Å and 2 In at 3.43 Å"}, "shortest_distances_of_other_pairs_Å": {"Zn–Zn": 3.41}, "lowest_mixture_of_other_formulas": [{"formula": "Ag3In", "space_group": "Pmmn", "share_of_atoms": 0.444, "formation_energy_eV_per_atom": -0.054, "structure_is_by_analogy": true}, {"formula": "Ag2Zn", "space_group": "P-62m", "share_of_atoms": 0.375, "formation_energy_eV_per_atom": -0.038, "structure_is_from": "Alexandria"}, {"formula": "Ag6Zn7", "space_group": "R-3m", "share_of_atoms": 0.181, "formation_energy_eV_per_atom": -0.052, "structure_is_from": "Alexandria"}], "energy_above_that_mixture_meV_per_atom": 47}, "notes_on_the_results": {"notes": ["No lower state came from starting with parallel spins."]}, "run_times": {"relaxation_and_ground_state": ["The learned potential PET-MAD, first guess at the structure, which DFT may not use (18 atoms): 14 s on 4 vCPUs (AMD EPYC).", "r²SCAN single point (18 atoms, 30 k-points, spin-polarised): 46 s on 4 vCPUs (Intel Xeon).", "r²SCAN single point, 4 runs (18 atoms): from 11 s (120 k-points, light settings) to 29 s (288 k-points) on 16 vCPUs (Intel Xeon), summing to 79 s.", "r²SCAN relaxation, 2 runs (18 atoms): 28 s (128 k-points, 6 steps) and 61 s (288 k-points, 5 steps) on 16 vCPUs (Intel Xeon).", "r²SCAN single point with band energies (18 atoms, 147 k-points, bands at 221 k-points): 45 s on 16 vCPUs (Intel Xeon).", "Together these used 61 vCPU-minutes."]}}